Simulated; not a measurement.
{"material": "amorphous As₅₀Sn₁₀Sb₇Te₃₃", "nominal_atomic_percent": {"As": 50.0, "Sb": 7.0, "Sn": 10.0, "Te": 33.0}, "how_its_cells_were_made": "A learned potential (a NEP) cooled 6 melts of about 100 atoms (starting temperature 1200 K) at 0.7 K/ps, under 0.3 GPa, and another, PET-MAD, annealed them. VASP, in r²SCAN+rVV10 without spin, then relaxed each glass's atoms and volume at 0 K. The melts were cooled under a load, which was chosen to bring six trial glasses near their measured densities. So fast a quench leaves more disorder than a real glass has, and the composition may really crystallise or unmix.", "cell": "Number 5 of 6. One cell's values scatter about the glass's.", "atoms_in_the_cell": {"As": 49, "Sb": 7, "Sn": 10, "Te": 32}, "structure": {"method": "A learned potential's quench, last relaxed in r²SCAN+rVV10 by our DFT code.", "cubic_cell_side_angstrom": 14.331, "positions_angstrom": {"As": [[1.25, 2.53, 3.2], [7.8, 4.16, 12.84], [11.11, 10.56, 5.16], [4.35, 3.21, 13.23], [8.54, 4.12, 8.79], [10.56, 3.39, 9.95], [2.95, 6.33, 11.44], [12.73, 4.35, 12.45], [2.24, 4.14, 12.29], [4.29, 8.04, 6.09], [1.97, 8.6, 5.9], [12.63, 8.81, 4.32], [2.46, 1.69, 1.19], [8.74, 6.03, 11.45], [3.16, 1.66, 4.62], [8.64, 9.56, 2.67], [14.0, 0.68, 3.78], [2.16, 5.22, 6.04], [3.47, 11.46, 8.58], [13.22, 6.19, 14.08], [4.22, 9.57, 2.26], [7.8, 1.73, 5.97], [4.64, 3.23, 7.87], [2.52, 7.43, 13.61], [3.86, 7.18, 2.85], [10.83, 13.55, 13.14], [2.53, 2.85, 6.67], [8.11, 1.73, 8.42], [3.14, 13.86, 2.19], [6.22, 3.71, 5.92], [11.24, 2.54, 13.51], [10.47, 11.25, 2.28], [5.18, 0.85, 8.55], [9.4, 2.41, 11.9], [4.64, 8.72, 8.42], [10.63, 7.32, 4.54], [5.86, 3.76, 11.29], [5.44, 6.2, 11.52], [2.01, 10.22, 1.5], [2.82, 12.3, 0.25], [9.9, 7.42, 2.19], [0.96, 11.06, 3.62], [0.79, 13.26, 2.52], [9.29, 14.22, 11.48], [9.01, 9.2, 5.11], [11.15, 5.54, 10.97], [1.25, 5.56, 0.38], [0.39, 12.77, 0.01], [1.79, 5.53, 8.48]], "Sb": [[10.59, 0.64, 8.62], [13.51, 4.86, 8.37], [3.76, 11.89, 11.2], [10.21, 4.39, 0.83], [11.76, 8.43, 10.55], [11.27, 10.79, 7.89], [1.41, 8.29, 8.48]], "Sn": [[5.09, 10.4, 4.72], [0.01, 0.96, 6.83], [13.83, 13.05, 10.44], [8.21, 10.39, 11.05], [6.29, 9.12, 0.28], [6.48, 12.3, 0.91], [11.28, 13.67, 4.91], [7.36, 6.42, 5.89], [12.32, 1.07, 1.53], [2.56, 2.74, 10.03]], "Te": [[7.5, 6.28, 2.93], [0.48, 1.06, 13.88], [13.94, 4.69, 5.58], [9.14, 8.75, 8.8], [9.34, 12.85, 7.13], [9.03, 8.12, 13.01], [4.74, 6.37, 0.48], [9.29, 11.66, 14.24], [5.87, 14.29, 6.16], [11.59, 11.32, 11.3], [14.06, 2.18, 9.58], [13.87, 12.36, 7.58], [1.23, 6.95, 2.71], [9.84, 5.17, 6.75], [9.58, 0.49, 2.83], [7.14, 12.25, 3.73], [11.58, 1.93, 6.21], [4.97, 3.32, 3.66], [14.14, 7.77, 12.18], [1.14, 10.93, 11.64], [3.59, 0.86, 12.25], [2.81, 12.0, 5.21], [8.62, 3.17, 2.81], [6.77, 0.74, 0.25], [2.78, 14.03, 8.47], [6.07, 11.02, 8.11], [6.13, 6.66, 8.98], [5.23, 9.57, 11.86], [12.38, 9.5, 1.71], [6.48, 0.09, 11.9], [12.95, 7.99, 7.91], [12.62, 3.91, 2.19]]}}, "density": {"method": "The volume that VASP's r²SCAN+rVV10 gave after the learned potential's quench.", "known_error": "It was about 4% under the measured density in 32 chalcogenide glasses and films.", "g_per_cm3": 5.53}, "thermal_conductivity": {"method": "Calculated by the harmonic theory of Allen and Feldman, in r²SCAN+rVV10 without spin, by our plane-wave PAW DFT code. That relaxed the cell's atoms again at its volume, to 0.003 eV/Å, and found its force constants by perturbation theory, at 300 eV and Γ. They were interpolated to 4×4×4 wavevectors. The long-ranged forces of the Born charges are left out in this cell, where the filled and empty levels at that k-point, which may be a defect's, lie within 0.5 eV, and the levels there are smeared by 0.05 eV. A mode's diffusivity sums its couplings to the others by the heat flux, and we gave that sum's delta function a Gaussian's standard deviation of 0.35 meV, which is four spacings of the lower half of the modes. The modes have Bose–Einstein statistics, and the structure is frozen at every temperature. Anharmonicity, the long free paths of sound waves, any electrons' heat and a film's interfaces are left out.", "known_error": "It usually reads low, and it failed its check on changes. For about 35 chalcogenide glasses and films at room temperature, it gave a median of about 0.75 of the measured value, and 0.6 to 1.15 for eight in ten. Most bulk selenides read about 0.7, as did Ge₂Sb₂Te₅, the best-measured film, while one laboratory's films and two Te-rich glasses mostly read high. It followed the changes among bulk Ge–Ga–Se glasses, but among like tellurides it did worse than assuming none. Other temperatures are unchecked, and many such glasses soften or crystallise below 600 K.", "at_300_k_w_per_m_k": 0.152, "along_x_y_and_z_at_300_k_w_per_m_k": [0.152, 0.156, 0.147], "by_temperature_w_per_m_k": {"100 K": 0.142, "150 K": 0.148, "200 K": 0.15, "250 K": 0.151, "300 K": 0.152, "400 K": 0.152, "500 K": 0.152, "600 K": 0.153}}, "run_times": ["r²SCAN+rVV10 relaxation, perturbation theory and Allen–Feldman sums in our DFT code (98 atoms): 949 s on 16 vCPUs (AMD EPYC)."]}